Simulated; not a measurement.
{"formula": "AgIn2SbTe2", "space_group": "Cmc2_1", "property": "infrared spectrum", "method": {"name": "r²SCAN+rVV10, from the harmonic vibrations at Γ and the Born charges, with the response to a field in r²SCAN", "program": "dft", "known_error": "In our tests of r²SCAN on 200 measured infrared and Raman lines of 41 crystals, half of the frequencies were within 1.6% and nine in ten within 7%, soft ones worst, but no intensity was compared with a measurement."}, "notes": ["By symmetry, the optical modes are 8A2, seen in Raman spectra alone; and 9A1 + 7B1 + 9B2, seen in both Raman and infrared spectra.", "Only a few kinds of bond are examined in naming a mode's motion, so it may also stretch others.", "The lines are at their harmonic, transverse frequencies. Stability away from Γ wasn't calculated. Intensities are areas, averaged over directions and for a mole of the formula as it's written. A relative one has the largest as 100, and is null where symmetry forbids the line. Brackets give the direction of the field that is absorbed. Only the main shares of the kinetic energy are given.", "The values leave out spin–orbit coupling.", "The remaining notes are on the crystal's structure and ground state.", "r²SCAN+rVV10 puts Cu's and Ag's filled d levels too high, so such a compound's gap is typically 0.6 to 1.1 eV too narrow, and can close."], "caution": "Some of these results are doubtful; see the notes after them.", "values": {"infrared_active_lines": 25, "strongest_line_cm-1": null}, "structure": {"cell": {"a": 13.727, "b": 7.895, "c": 7.571}, "sites": [["Ag", "4a", 0, 0.1789, 0], ["In", "8b", 0.154, 0.3202, 0.4859], ["Sb", "4a", 0, 0.1376, 0.3532], ["Te", "8b", 0.168, 0.3369, 0.8666]], "relaxed_in": "r²SCAN+rVV10", "starting_structure": "a calculated one from the Alexandria database"}, "ground_state": {"method": "r²SCAN+rVV10", "program": "dft", "energy_above_hull_meV_per_atom": 85, "magnetic_order": "none"}, "notes_on_the_results": {"notes": ["In r²SCAN+rVV10 the gap is only 0.24 eV, under the 0.3 eV that we ask of an infrared spectrum. So the spectrum's numbers are only as calculated, and none but the number of lines counts as a value.", "The Born charges, as means over directions and each element's atoms, are 0.88 for Ag, 2.71 for In, −1.17 for Sb and −2.57 for Te. A line's dipole needn't follow from the mean Born charges, since their principal values run from −1.52 to −0.59 for Sb and from −3.25 to −1.38 for Te."]}, "run_times": {"this_property": ["r²SCAN+rVV10 finite-difference Γ-point phonons with their ground state (12 atoms, 96 k-points): 4.3 min on 16 vCPUs (Intel Xeon).", "r²SCAN DFPT permittivity and Born charges with their ground state (12 atoms, 96 k-points, further k-points of its own for the field's response): 6.6 min on 16 vCPUs (Intel Xeon).", "Together these used 2.9 vCPU-hours."]}}